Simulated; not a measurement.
{"formula": "BP", "space_group": "P6_3mc", "property": "point defect", "of": {"defect": "P vacancy"}, "method": {"name": "DD-RSH-CAM supercell at one k-point, with the atoms held where r²SCAN left them after a search in PBEsol, and corrected for its size", "program": "VASP 6.6.1, with our DFT code for the band gap and the permittivities, and pydefect 0.10.1 for the correction", "known_error": "Seven anion vacancies' levels were 0.2 eV from measured ones on average."}, "notes": ["Charges from +3 to −3 were calculated, in a supercell of 72 atoms whose images lie 9.6 Å apart. There, at one mean-value k-point, away from Γ, VASP relaxed 21 defect structures with PBEsol, and then, with r²SCAN, the best at each charge that the defect held. A relaxation stops, often at its first step in the second functional, once it is predicted to gain under 4 meV more in the first or 8 meV in the second, and that gain is counted. One that runs out of steps may have up to 50 meV left. The size correction (after Kumagai and Oba) uses a static permittivity of 8.6 to 9.1 by axis.", "The remaining notes are on the crystal's structure and ground state.", "A real form can lie above another if it is made at high pressure or temperature. DFT can also misrank two forms, as r²SCAN puts rutile above anatase, and hcp Co above bcc.", "The gap in r²SCAN is typically 20 to 30% too narrow, by our tests."], "caution": "Some of these results are doubtful; see the notes after them.", "values": {"host_band_gap_eV": 1.75}, "structure": {"cell": {"a": 3.191, "c": 5.295}, "sites": [["B", "2b", "1/3", "2/3", 0], ["P", "2b", "1/3", "2/3", 0.3742]], "relaxed_in": "r²SCAN", "starting_structure": "a calculated one from the Materials Project"}, "ground_state": {"method": "r²SCAN", "program": "our DFT code", "energy_above_hull_meV_per_atom": 14, "magnetic_order": "none"}, "notes_on_the_results": {"notes": ["VASP then ran DD-RSH-CAM on five of the defect's structures and on the perfect cell, with the atoms held. Those are the states that were stable in r²SCAN or might become so, and the hybrid hasn't tested any other charge. The valence-band top is the perfect cell's highest level, moved by r²SCAN's step from its k-point to the true top, and the gap of 1.7 eV is DD-RSH-CAM's by our DFT code. DD-RSH-CAM's share of exact exchange falls from 100% at short range to 12% at long range, which is the inverse of the crystal's electronic permittivity, and is half way between at 0.3 Å.", "As the Fermi level rises through the gap, the defect's charge goes from +1 to −1, then −2. (+1/−1) lies 0.59 eV above the valence-band top and 1.15 eV below the conduction-band bottom. It takes more than one electron at once (negative U), and there the charge 0 lies 0.16 eV higher. (−1/−2) lies 1.07 eV above the valence-band top and 0.68 eV below the conduction-band bottom.", "Counting from the valence-band top, the study from r²SCAN's energies, in HSE06's gap of 1.7 eV, has (+1/−1) at 0.47 eV; (−1/−2) at 1.11 eV. That puts (+1/−1) 1.24 eV and (−1/−2) 0.60 eV below HSE06's conduction-band bottom.", "At a charge of +1, its 4 nearest B (at first 1.96 Å away) move about 0.15 Å outwards. At a charge of −1, one B atom nearby moves 2.3 Å, into the empty site, and then has 3 B at 1.75 Å. At a charge of −2, with one unpaired electron and 55% of the atoms' spin on two P, one B atom nearby moves 2.3 Å, into the empty site, and then has 3 B at 1.75 Å.", "At a charge of −1 and −2 it has in effect become B on P's site beside a vacancy of B. No barrier to that change was calculated, so a plain vacancy may persist, with other levels. Only the nearest neighbours are listed, so longer bonds may be left out.", "The remaining notes are on the crystal's structure and ground state.", "The crystal lies 14 meV per atom above another structure of this formula, a measured one (COD 9008835) in space group F-43m."]}, "run_times": {"this_property": ["Our DFT code, r²SCAN DFPT permittivity and Born charges with their ground state (4 atoms, 405 k-points, further k-points of its own for the field's response): 6 s on 4 vCPUs (AMD EPYC 9R45).", "Our DFT code, RPA@r²SCAN dielectric matrix at one q-point with its ground state (4 atoms, 18 k-points, 419 empty bands, 150 eV screening cutoff): 3 s on 4 vCPUs (AMD EPYC).", "Our DFT code, DD-RSH-CAM single point (4 atoms, 405 k-points): 9 s on 16 vCPUs (AMD EPYC 7R43).", "Our DFT code, DD-RSH-CAM's screened stand-in single point with band energies (4 atoms, 405 k-points, bands at 1 k-point): 6 s on 16 vCPUs (AMD EPYC).", "Our DFT code, r²SCAN single point (4 atoms, 245 k-points): 3 s on 4 vCPUs (Intel Xeon 6975P-C).", "Our DFT code, HSE06 single point with band energies (4 atoms, 405 k-points, bands at 1 k-point): 20 s on 16 vCPUs (Intel Xeon).", "Our DFT code, r²SCAN single point with band energies (4 atoms, 486 k-points, bands at 4 k-points): 3 s on 4 vCPUs (Intel Xeon 6975P-C).", "Our DFT code, r²SCAN DFPT Γ-point phonons, permittivity and Born charges with their ground state (4 atoms, 405 k-points, further k-points of its own for the field's response): 23 s on 4 vCPUs (Intel Xeon).", "pydefect, finite-size charge corrections, 26 runs: 2 to 4 s each on 4 vCPUs, summing to 63 s.", "Its runs, timed or not, include those on the perfect crystal, and the semilocal search for the defect's structures."]}}